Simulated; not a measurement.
{"material": "Pm-3m HoHg(110) on P2₁/c MoO₂(10-1)", "family": "joints between two conductors", "design": {"substrate": "MoO2", "film": "HoHg", "fit": 1}, "method": "One abrupt interface between two stoichiometric slabs in vacuum, at 0 K, with the film strained to the substrate. Indices are on the axes of each space group's standard setting. Each crystal was relaxed beforehand in r²SCAN+rVV10 in VASP. The learned potential PET-MAD ranked its faces and endings, and with D3 chose the arrangement, and but for magnetic metals and some other magnets set the film's thinning and inner displacements and each slab's far face, which DFT holds as they are. r²SCAN+rVV10 in our DFT code (PAW, 480 eV, dipole correction) relaxed up to 6 Å on each side of the interface, and the same atoms of each slab alone, for up to three pairs of endings. The values are those of the pair with the highest work of separation less the cost of its two cuts, which is the potential's less what the bare slabs gain in DFT.", "check_against_measurements": {"summary": "The works were compared with published values for 30 pairs. The 6 pairs of solid elements, whose values rest on estimated surface energies, were 0.27 J/m² off (root mean square), but the 24 of a metal on a carbide, nitride or boride, mostly measured as liquid drops and then raised by 28% (the median by which the solid metals' calculated surface energies exceed their liquids' measured surface tensions), were 1.3 J/m² too high on average, and their differences hardly beat predicting none (1.15 against 1.26 J/m²). The work functions of 41 faces, nearly all of elements, were 0.31 eV off, and 0.11 eV too low on average. Works between other compounds, and the distance, are unchecked. About a fifth of the library was added after this comparison: most of its magnets, ordered alloys and semimetals, every crystal of over 24 atoms, and those with Pr, Nd or a noble gas.", "properties": {"work of separation": {"bar": "missed, with an error in a change of 1.18 J/m², against a bar of 0.45 and 1.44 for predicting no change", "least_change_taken_as_resolved": "1.45 J/m²"}, "contact potential": {"bar": "missed, with an error in a change of 0.41 eV, against a bar of 0.30 and 0.82 for predicting no change", "least_change_taken_as_resolved": "0.45 eV"}}}, "known_limit": "Where our DFT code holds a lanthanide's 4f shell in the core, it uses pslibrary's PAW files with an added f projector. That projector was set by agreement with VASP, so a repeat in VASP isn't wholly independent.", "warnings": ["MoO₂ is taken to have no magnetic order, and so has no spin here, whether or not r²SCAN would give it a moment.", "The 4f electrons of Ho are held in the core, as for a trivalent atom, by pslibrary's PAW files with an added f projector that was set by agreement with VASP.", "Nothing tests how far the two crystals would react in time, or whether this interface could be grown. Other faces, endings or oxygen contents can give very different values."], "caution": "Some of these results are doubtful; see the notes after them.", "substrate": {"formula": "MoO2", "space_group": "P2_1/c", "lattice_lengths_A": [5.534, 4.865, 5.636], "face": "(10-1)", "cells_in_the_ending": 1, "outer_planes_before_relaxing": "O₂, Mo₂ at 1.1 Å, O₂ at 2.2 Å, O₂ at 2.5 Å (the cut goes through a plane of O₃, and leaves it partly filled, with O₂)", "on_the_relaxed_bare_face": "each element's outermost atom lies at a depth of 0.0 Å for O and 1.2 Å for Mo", "bare_work_function_eV": 4.82}, "film": {"formula": "HoHg", "space_group": "Pm-3m", "lattice_lengths_A": [3.66, 3.66, 3.66], "face": "(110)", "cells_in_the_ending": 1, "outer_planes_before_relaxing": "HoHg, HoHg at 2.6 Å", "on_the_relaxed_bare_face": "each element's outermost atom lies at a depth of 0.0 Å for Ho and 0.0 Å for Hg", "note": "The lattice lengths are the unstrained crystal's, and the bare levels the strained film's.", "bare_work_function_eV": 3.82}, "fit": "7 cells of HoHg(110) on 5 of MoO₂(10-1), with [2-21] along [1-21], in 135.5 Å² and 220 atoms; the film is strained by +2.1% and +0.0% in the plane and −0.5% along its normal", "values": {"work_of_separation_J_per_m2": 2.61, "shortest_distance_across_A": 2.11, "contact_potential_eV": -1.0}, "standard_errors": {}, "definitions": {"work_of_separation_J_per_m2": "The energy to part the interface into two relaxed slabs, with the film still strained.", "shortest_distance_across_A": "The shortest distance between an atom of the substrate and one of the film.", "contact_potential_eV": "The film's work function less the substrate's, on the bare faces that join."}, "search": ["the learned potential PET-MAD, with D3's dispersion, relaxed 32 placings, and has a work of separation of 2.15 J/m² for this one", "MoO₂ ends, before relaxing and in one cell of its face, in O₂, Mo₂ at 1.1 Å, O₂ at 2.2 Å, O₂ at 2.5 Å (the cut goes through a plane of O₃, and leaves it partly filled, with O₂)", "HoHg ends, before relaxing and in one cell of its face, in HoHg, HoHg at 2.6 Å", "the potential has no spin, and was given Y in place of Ho"], "other_endings": [], "bonding": "shortest distance across 2.11 Å (Ho–O, the film's atom first); contacts within 1.17 times their covalent radii and 0.7 Å of both atoms' shortest: Ho–O 14.8 per nm² at 2.11–2.63 Å, Ho–Mo 1.5 per nm² at 2.75–2.87 Å, Hg–Mo 5.2 per nm² at 2.92–3.19 Å", "structure": {"cell_A": [[-9.73, 5.569, 0.0], [-4.865, -11.137, 0.0], [0.0, 0.0, 38.4]], "symbols": "O O Mo Mo O O O O Mo Mo O O O O Mo Mo O O O O Mo Mo O O O O Mo Mo O O O O Mo Mo O O O O Mo Mo O O O O Mo Mo O O O O Mo Mo O O O O Mo Mo O O O O Mo Mo O O O O Mo Mo O O O O Mo Mo O O O O Mo Mo O O O O Mo Mo O O O O Mo Mo O O O O Mo Mo O O O O Mo Mo O O O O Mo Mo O O O O Mo Mo O O O O Mo Mo O O O O Mo Mo O O O O Mo Mo O O O O Mo Mo O O O O Mo Mo O O Ho Hg Ho Hg Ho Hg Ho Hg Ho Hg Ho Hg Ho Hg Ho Hg Ho Hg Ho Hg Ho Hg Ho Hg Ho Hg Ho Hg Ho Hg Ho Hg Ho Hg Ho Hg Ho Hg Ho Hg Ho Hg Ho Hg Ho Hg Ho Hg Ho Hg Ho Hg Ho Hg Ho Hg Ho Hg Ho Hg Ho Hg Ho Hg Ho Hg Ho Hg Ho Hg", "substrate_atoms": 150, "positions_from_the_learned_potential_A": [[-7.23, -1.69, 7.03], [-6.73, -4.37, 7.32], [-7.28, -0.33, 8.34], [-7.23, -2.92, 8.49], [-8.39, -4.4, 9.22], [-8.43, -1.59, 9.38], [-5.94, -0.24, 9.64], [-5.86, -2.94, 9.77], [-9.72, -4.53, 10.75], [-4.91, -1.43, 10.87], [-8.76, -3.01, 11.73], [-8.65, -0.14, 11.89], [-6.24, -4.37, 12.07], [-6.33, -1.52, 12.23], [-7.34, -3.1, 13.13], [-7.26, -5.56, 13.29], [-8.3, -1.57, 14.22], [-8.41, -4.26, 14.33], [-5.96, -2.89, 14.53], [-5.84, -0.08, 14.68], [-9.68, -1.66, 15.61], [-4.88, -4.1, 15.63], [-8.76, -0.13, 16.79], [-8.63, -2.84, 16.8], [-5.99, -1.37, 17.01], [-6.14, -4.25, 17.19], [-7.1, -0.21, 18.13], [-7.14, -2.62, 17.98], [-7.97, -4.21, 19.16], [-8.38, -1.51, 19.14], [-7.23, 3.88, 7.03], [-6.73, 1.2, 7.32], [-12.15, -5.9, 8.34], [-7.23, 2.65, 8.49], [-8.39, 1.17, 9.22], [-8.43, 3.98, 9.38], [-10.81, -5.81, 9.64], [-5.86, 2.63, 9.77], [-9.72, 1.04, 10.75], [-9.77, -7.0, 10.87], [-8.76, 2.56, 11.73], [-13.51, -5.71, 11.89], [-6.24, 1.2, 12.07], [-11.19, -7.09, 12.23], [-7.34, 2.47, 13.13], [-7.26, 0.0, 13.29], [-8.3, 3.98, 14.14], [-8.39, 1.26, 14.33], [-5.98, 2.62, 14.54], [-10.73, -5.6, 14.71], [-9.7, 3.86, 15.52], [-4.87, 1.44, 15.68], [-13.61, -5.76, 16.47], [-8.61, 2.7, 16.71], [-11.04, -7.0, 16.91], [-6.12, 1.36, 17.28], [-12.35, -5.81, 17.87], [-7.25, 2.91, 18.06], [-8.33, 1.39, 19.07], [-8.59, 4.2, 18.99], [-2.36, -1.69, 7.03], [-11.59, 1.2, 7.32], [-2.42, -0.33, 8.34], [-2.36, -2.92, 8.49], [-3.52, -4.4, 9.22], [-3.56, -1.59, 9.38], [-1.08, -0.24, 9.64], [-10.73, 2.63, 9.77], [-4.85, -4.53, 10.75], [-9.77, 4.14, 10.87], [-3.9, -3.01, 11.73], [-3.78, -0.14, 11.89], [-11.11, 1.2, 12.07], [-1.46, -1.52, 12.23], [-2.47, -3.1, 13.13], [-12.12, 0.0, 13.29], [-3.4, -1.57, 14.14], [-3.54, -4.29, 14.27], [-10.85, 2.57, 14.54], [-1.03, -0.11, 14.73], [-4.75, -1.63, 15.52], [-9.73, 1.4, 15.69], [-3.75, -0.09, 16.55], [-3.7, -2.89, 16.71], [-1.3, -1.59, 17.06], [-11.1, 1.26, 17.28], [-2.48, -0.36, 18.0], [-2.44, -2.78, 18.17], [-2.43, -4.73, 19.5], [-3.8, -1.45, 19.04], [-7.23, -7.26, 7.03], [-6.73, -9.94, 7.32], [-7.28, -5.9, 8.34], [-7.23, -8.49, 8.49], [-3.52, 1.17, 9.22], [-8.43, -7.15, 9.38], [-5.94, -5.81, 9.64], [-5.86, -8.5, 9.77], [-4.85, 1.04, 10.75], [-4.91, -7.0, 10.87], [-8.76, -8.58, 11.73], [-8.65, -5.71, 11.89], [-6.24, -9.94, 12.07], [-6.33, -7.09, 12.23], [-7.34, -8.67, 13.13], [-2.39, 0.0, 13.29], [-8.29, -7.12, 14.14], [-3.54, 1.28, 14.28], [-6.01, -8.55, 14.57], [-5.86, -5.64, 14.67], [-9.68, -7.22, 15.53], [-4.89, -9.72, 15.7], [-8.67, -5.69, 16.53], [-8.58, -8.44, 16.66], [-6.19, -7.04, 16.97], [-6.12, -9.8, 17.44], [-7.34, -5.71, 17.9], [-7.38, -8.09, 18.12], [-3.07, 1.32, 19.22], [-8.72, -6.86, 18.94], [-12.09, -1.69, 7.03], [-11.59, -4.37, 7.32], [-12.15, -0.33, 8.34], [-12.09, -2.92, 8.49], [-13.25, -4.4, 9.22], [-3.56, -7.15, 9.38], [-10.81, -0.24, 9.64], [-10.73, -2.94, 9.77], [-4.85, -10.1, 10.75], [-9.77, -1.43, 10.87], [-3.9, -8.58, 11.73], [-3.78, -5.71, 11.89], [-11.11, -4.37, 12.07], [-11.19, -1.52, 12.23], [-12.2, -3.1, 13.13], [-12.12, -5.56, 13.29], [-3.45, -7.15, 14.13], [-13.3, -4.29, 14.28], [-10.86, -2.93, 14.61], [-10.74, -0.12, 14.73], [-4.83, -7.28, 15.52], [-9.73, -4.12, 15.72], [-3.92, -5.7, 16.42], [-13.39, -2.89, 16.66], [-11.04, -1.43, 17.25], [-10.91, -4.34, 17.68], [-2.83, -5.85, 17.92], [-12.22, -2.64, 18.35], [-13.26, -4.32, 18.92], [-4.08, -7.08, 18.97], [-10.24, -5.21, 31.33], [-13.37, -4.41, 31.37], [-11.98, -3.21, 28.74], [-11.64, -6.4, 28.75], [-10.25, -5.2, 26.12], [-13.38, -4.41, 26.12], [-12.0, -3.18, 23.63], [-11.54, -6.45, 23.61], [-9.88, -5.2, 19.6], [-12.68, -4.92, 21.32], [-8.16, 3.54, 31.33], [-1.56, -1.23, 31.37], [-0.16, -0.03, 28.74], [-9.55, 2.35, 28.75], [-8.16, 3.55, 26.12], [-1.56, -1.22, 26.12], [-0.21, -0.03, 23.44], [-9.6, 2.4, 23.62], [-8.62, 2.93, 20.66], [-1.56, -1.34, 20.94], [-6.77, -9.19, 31.33], [-5.03, 2.75, 31.37], [-8.5, -7.19, 28.74], [-3.3, 0.76, 28.75], [-6.77, -9.18, 26.12], [-5.04, 2.75, 26.12], [-8.47, -7.24, 23.36], [-3.28, 0.75, 23.45], [-5.55, -9.65, 19.67], [-5.62, 3.08, 20.99], [-10.94, 1.15, 31.33], [-4.34, -3.62, 31.37], [-2.94, -2.42, 28.74], [-2.6, -5.6, 28.75], [-10.94, 1.16, 26.12], [-4.34, -3.61, 26.12], [-2.96, -2.41, 23.47], [-2.66, -5.52, 23.68], [-9.97, -0.06, 18.85], [-4.69, -3.32, 21.09], [-4.68, -0.44, 31.33], [-7.81, 0.36, 31.37], [-6.42, 1.56, 28.74], [-6.08, -1.62, 28.75], [-4.69, -0.43, 26.12], [-7.82, 0.37, 26.12], [-6.38, 1.6, 23.62], [-6.1, -1.65, 23.61], [-4.3, 0.09, 20.44], [-7.2, 0.19, 21.26], [-3.99, -6.8, 31.33], [-7.12, -6.0, 31.37], [-5.72, -4.8, 28.74], [-5.38, -7.99, 28.75], [-3.99, -6.79, 26.12], [-7.12, -6.0, 26.12], [-5.83, -4.84, 23.46], [-5.35, -8.02, 23.44], [-3.42, -6.22, 20.82], [-6.59, -6.72, 20.82], [-7.46, -2.82, 31.33], [-10.59, -2.03, 31.37], [-9.2, -0.83, 28.74], [-8.86, -4.01, 28.75], [-7.47, -2.82, 26.12], [-10.6, -2.02, 26.12], [-9.33, -0.74, 23.38], [-8.95, -4.12, 23.31], [-7.65, -2.75, 20.81], [-10.76, -2.48, 20.98]], "relaxed_positions_A": [[-7.23, -1.69, 7.03], [-6.73, -4.37, 7.32], [-7.28, -0.33, 8.34], [-7.23, -2.92, 8.49], [-8.39, -4.4, 9.22], [-8.43, -1.59, 9.38], [-5.94, -0.24, 9.64], [-5.86, -2.94, 9.77], [-9.72, -4.53, 10.75], [-4.91, -1.43, 10.87], [-8.76, -3.01, 11.73], [-8.65, -0.14, 11.89], [-6.24, -4.37, 12.07], [-6.33, -1.52, 12.23], [-7.34, -3.1, 13.13], [-7.26, -5.56, 13.29], [-8.31, -1.57, 14.21], [-8.41, -4.26, 14.33], [-5.95, -2.89, 14.53], [-5.83, -0.07, 14.67], [-9.67, -1.66, 15.62], [-4.89, -4.08, 15.64], [-8.78, -0.1, 16.82], [-8.57, -2.84, 16.78], [-6.02, -1.37, 17.0], [-6.14, -4.17, 17.19], [-7.12, -0.16, 18.09], [-7.11, -2.58, 18.04], [-8.11, -4.13, 19.1], [-8.41, -1.46, 19.11], [-7.23, 3.88, 7.03], [-6.73, 1.2, 7.32], [-12.15, -5.9, 8.34], [-7.23, 2.65, 8.49], [-8.39, 1.17, 9.22], [-8.43, 3.98, 9.38], [-10.81, -5.81, 9.64], [-5.86, 2.63, 9.77], [-9.72, 1.04, 10.75], [-9.77, -7.0, 10.87], [-8.76, 2.56, 11.73], [-13.51, -5.71, 11.89], [-6.24, 1.2, 12.07], [-11.19, -7.09, 12.23], [-7.34, 2.47, 13.13], [-7.26, 0.0, 13.29], [-8.3, 3.98, 14.14], [-8.39, 1.27, 14.33], [-5.96, 2.65, 14.53], [-10.72, -5.6, 14.71], [-9.7, 3.87, 15.51], [-4.88, 1.47, 15.68], [-13.56, -5.74, 16.44], [-8.58, 2.7, 16.68], [-11.04, -6.99, 16.95], [-6.14, 1.4, 17.26], [-12.41, -5.78, 17.91], [-7.25, 2.98, 18.06], [-8.36, 1.46, 19.05], [-8.64, 4.19, 18.97], [-2.36, -1.69, 7.03], [-11.59, 1.2, 7.32], [-2.42, -0.33, 8.34], [-2.36, -2.92, 8.49], [-3.52, -4.4, 9.22], [-3.56, -1.59, 9.38], [-1.08, -0.24, 9.64], [-10.73, 2.63, 9.77], [-4.85, -4.53, 10.75], [-9.77, 4.14, 10.87], [-3.9, -3.01, 11.73], [-3.78, -0.14, 11.89], [-11.11, 1.2, 12.07], [-1.46, -1.52, 12.23], [-2.47, -3.1, 13.13], [-12.12, 0.0, 13.29], [-3.39, -1.57, 14.15], [-3.54, -4.28, 14.27], [-10.84, 2.59, 14.52], [-1.01, -0.09, 14.71], [-4.76, -1.63, 15.54], [-9.74, 1.43, 15.7], [-3.77, -0.08, 16.53], [-3.71, -2.89, 16.74], [-1.29, -1.54, 17.02], [-11.09, 1.32, 17.26], [-2.47, -0.28, 17.97], [-2.4, -2.68, 18.16], [-2.64, -4.65, 19.38], [-3.76, -1.36, 19.03], [-7.23, -7.26, 7.03], [-6.73, -9.94, 7.32], [-7.28, -5.9, 8.34], [-7.23, -8.49, 8.49], [-3.52, 1.17, 9.22], [-8.43, -7.15, 9.38], [-5.94, -5.81, 9.64], [-5.86, -8.5, 9.77], [-4.85, 1.04, 10.75], [-4.91, -7.0, 10.87], [-8.76, -8.58, 11.73], [-8.65, -5.71, 11.89], [-6.24, -9.94, 12.07], [-6.33, -7.09, 12.23], [-7.34, -8.67, 13.13], [-2.39, 0.0, 13.29], [-8.27, -7.13, 14.16], [-3.54, 1.29, 14.28], [-6.0, -8.54, 14.56], [-5.86, -5.63, 14.67], [-9.69, -7.2, 15.56], [-4.89, -9.68, 15.71], [-8.67, -5.67, 16.57], [-8.59, -8.45, 16.69], [-6.17, -6.99, 16.99], [-6.11, -9.75, 17.41], [-7.3, -5.67, 17.95], [-7.38, -8.04, 18.1], [-3.11, 1.36, 19.18], [-8.68, -6.83, 18.98], [-12.09, -1.69, 7.03], [-11.59, -4.37, 7.32], [-12.15, -0.33, 8.34], [-12.09, -2.92, 8.49], [-13.25, -4.4, 9.22], [-3.56, -7.15, 9.38], [-10.81, -0.24, 9.64], [-10.73, -2.94, 9.77], [-4.85, -10.1, 10.75], [-9.77, -1.43, 10.87], [-3.9, -8.58, 11.73], [-3.78, -5.71, 11.89], [-11.11, -4.37, 12.07], [-11.19, -1.52, 12.23], [-12.2, -3.1, 13.13], [-12.12, -5.56, 13.29], [-3.45, -7.15, 14.13], [-13.3, -4.28, 14.28], [-10.85, -2.92, 14.59], [-10.74, -0.11, 14.75], [-4.83, -7.26, 15.52], [-9.71, -4.1, 15.72], [-3.93, -5.69, 16.41], [-13.37, -2.86, 16.63], [-11.02, -1.44, 17.28], [-10.95, -4.36, 17.8], [-2.79, -5.87, 17.87], [-12.24, -2.64, 18.36], [-13.38, -4.28, 18.9], [-4.07, -7.08, 18.96], [-10.32, -5.25, 31.15], [-13.45, -4.45, 31.19], [-12.05, -3.25, 28.56], [-11.71, -6.44, 28.57], [-10.32, -5.24, 25.94], [-13.45, -4.44, 25.94], [-12.09, -3.19, 23.47], [-11.63, -6.49, 23.52], [-9.87, -5.2, 19.63], [-12.71, -4.99, 21.22], [-8.23, 3.5, 31.15], [-1.63, -1.27, 31.19], [-0.24, -0.07, 28.56], [-9.63, 2.32, 28.57], [-8.24, 3.51, 25.94], [-1.64, -1.26, 25.94], [-0.32, -0.02, 23.31], [-9.73, 2.41, 23.5], [-8.68, 2.94, 20.67], [-1.56, -1.32, 20.83], [-6.84, -9.23, 31.15], [-5.11, 2.71, 31.19], [-8.58, -7.23, 28.56], [-3.37, 0.72, 28.57], [-6.85, -9.22, 25.94], [-5.11, 2.72, 25.94], [-8.52, -7.32, 23.21], [-3.35, 0.63, 23.39], [-5.59, -9.58, 19.76], [-5.71, 3.07, 20.86], [-11.01, 1.12, 31.15], [-4.41, -3.66, 31.19], [-3.02, -2.45, 28.56], [-2.68, -5.64, 28.57], [-11.02, 1.12, 25.94], [-4.42, -3.65, 25.94], [-3.04, -2.5, 23.26], [-2.73, -5.59, 23.58], [-9.96, 0.02, 18.84], [-4.93, -3.24, 20.86], [-4.76, -0.47, 31.15], [-7.89, 0.32, 31.19], [-6.49, 1.52, 28.56], [-6.15, -1.66, 28.57], [-4.76, -0.47, 25.94], [-7.89, 0.33, 25.94], [-6.43, 1.56, 23.5], [-6.18, -1.68, 23.47], [-4.31, 0.14, 20.44], [-7.24, 0.2, 21.12], [-4.06, -6.84, 31.15], [-7.19, -6.04, 31.19], [-5.8, -4.84, 28.56], [-5.46, -8.03, 28.57], [-4.07, -6.83, 25.94], [-7.2, -6.04, 25.94], [-5.92, -4.84, 23.29], [-5.42, -8.04, 23.26], [-3.52, -6.1, 20.75], [-6.57, -6.64, 20.76], [-7.54, -2.86, 31.15], [-10.67, -2.06, 31.19], [-9.27, -0.86, 28.56], [-8.93, -4.05, 28.57], [-7.54, -2.85, 25.94], [-10.67, -2.06, 25.94], [-9.43, -0.71, 23.26], [-9.11, -4.28, 23.15], [-7.83, -2.71, 20.82], [-10.86, -2.39, 20.92]], "largest_force_eV_per_A": 0.025}, "notes_on_the_results": {"warnings": ["The joined cell has rearranged, moving an atom of Ho in HoHg by 2.5 Å, and another search could end elsewhere.", "The crystals have begun to react or mix, and the values include that. These atoms have lost at least half of their shortest bonds to their own crystal, and are bonded to the other: 1 Ho of HoHg (from Hg to O).", "Alone, the slab of MoO₂ has rearranged, moving an atom of O by 1.2 Å. Its bare levels are that slab's, and the work is measured against it."]}, "run_times": ["structure search with the learned potential PET-MAD and D3 (220 atoms): 459 s on 16 vCPUs (AMD EPYC).", "r²SCAN+rVV10 relaxation of a slab in our DFT code, 3 runs (70 to 220 atoms): 217 to 2,686 s each on 16 vCPUs (AMD EPYC, Intel Xeon).", "r²SCAN+rVV10 single point of a slab in our DFT code (220 atoms): 514 s on 60 vCPUs (Intel Xeon).", "r²SCAN+rVV10 single point of a slab in our DFT code, 2 runs (70 to 150 atoms): 250 to 382 s each on 16 vCPUs (AMD EPYC, Intel Xeon)."]}